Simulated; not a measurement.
{"formula": "TlSbO3", "space_group": "P-31c", "property": "spin–orbit splittings at the band edges", "method": {"name": "r²SCAN with spin–orbit coupling", "program": "dft", "known_error": "In our tests on 11 semiconductors with no atom heavier than tellurium, r²SCAN's split-off energies were typically 5% under the measured ones (in Carrier and Wei, arXiv:cond-mat/0403409), while its gaps are usually too narrow, and its spin splittings have had only one test against measurement (Sakano et al., arXiv:1205.3005)."}, "notes": ["The bands, and so the gap, were made self-consistent with spin–orbit coupling, with no atom moved.", "The crystal has an inversion, which with time reversal keeps every level twofold, so no band's spins are split.", "Coordinates of k are in the reciprocal axes of the conventional cell.", "The remaining notes are on the crystal's structure and ground state.", "The gap in r²SCAN+rVV10 is typically 20 to 30% too narrow, by our tests."], "values": {"r²SCAN_gap_without_the_coupling_eV": 2.77, "r²SCAN_gap_with_the_coupling_eV": 2.7, "valence_top_at": "Γ", "conduction_bottom_at": "near k = (0.14, −0.01, 0.01)", "valence_spin_splitting_meV": 0, "valence_spin_splitting_coefficient_α_eV_Å": 0, "conduction_spin_splitting_meV": 0, "conduction_spin_splitting_coefficient_α_eV_Å": 0}, "structure": {"cell": {"a": 5.322, "c": 14.044}, "sites": [["Tl", "4f", "1/3", "2/3", 0.5628], ["Sb", "2a", 0, 0, 0.25], ["Sb", "2c", "1/3", "2/3", 0.25], ["O", "12i", 0.0477, 0.3333, 0.1711]], "relaxed_in": "r²SCAN+rVV10", "starting_structure": "a calculated one from the Open Quantum Materials Database"}, "ground_state": {"method": "r²SCAN+rVV10", "program": "dft", "energy_above_hull_meV_per_atom": 0, "magnetic_order": "none"}, "notes_on_the_results": {"notes": ["Without the coupling, neither edge is a threefold level that lies clear of the other bands, so no split-off energy is given."]}, "run_times": {"this_property": ["r²SCAN single point, 2 runs (20 atoms): 11 s (48 k-points) and 17 s (147 k-points) on 4 vCPUs (AMD EPYC).", "r²SCAN single point with band energies (20 atoms, 48 k-points, bands at 37 k-points): 7 s on 16 vCPUs (AMD EPYC).", "r²SCAN single point with band energies (20 atoms, 48 k-points, bands at 15 k-points): 19 s on 4 vCPUs (AMD EPYC).", "r²SCAN+SOC single point with band energies (20 atoms, 48 k-points, with a search for the band edges over many further k-points): 22 s on 16 vCPUs (AMD EPYC).", "Together these used 11 vCPU-minutes."]}}